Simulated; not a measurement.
{"formula": "ScCo2Ga3", "space_group": "P6/mmm", "property": "magnetic ground state among collinear orders", "method": {"name": "r²SCAN", "program": "dft", "known_error": "On metals of V to Ni other than oxides and halides in our tests, it told rightly whether a magnet has a net moment or is an antiferromagnet in 82 of 96, made strong magnets' net moments 14% too large on average, and gave moments to 13 of 22 that have no magnetic order. Its competing phases and elements may have used any of our builds. Put on one zero, their energies agreed within 0.13 meV per atom in nine of ten, but about one magnetic run in fifty ended in another state."}, "notes": ["The moments are spins alone, and a site's is that within a sphere whose radius is about 0.4 of its atom's shortest bond.", "The polarisation is averaged over about 0.1 eV.", "Moments that are too large can reverse the polarisation's sign, as they do in iron.", "r²SCAN puts the magnetic metals Cr, Fe and Co too low in energy beside many of their compounds, so one that has been made can seem unstable, most of all where that element is among its competing phases.", "In our tests r²SCAN made most magnetic metals' net moments too large, a few by over half. A weak moment can be several times too large, and even a large one may not be real."], "caution": "Some of these results are doubtful; see the notes after them.", "structure": {"cell": {"a": 5.092, "c": 3.899}, "sites": [["Sc", "1a", 0, 0, 0], ["Co", "2c", "1/3", "2/3", 0], ["Ga", "3g", 0.5, 0, 0.5]], "relaxed_in": "r²SCAN", "starting_structure": "a calculated one from the Alexandria database"}, "values": {"magnetic_order": "ferrimagnetic", "kind_of_order_is_decided_in_this_method": true, "net_moment_μB_per_formula_unit": 0.46, "magnetisation_T": 0.061, "site_moments_μB": {"Sc": 0.14, "Co": [1.13, -0.94]}, "spin_polarisation_at_fermi_level_percent": 2, "list_of_orders": [{"order": "the ground state's order (spins opposed in all of the Co–Co pairs at 2.93 Å and all at 3.93 Å)", "energy_meV_per_magnetic_atom": -22}, {"order": "spins opposed in none of the Co–Co pairs at 2.93 Å and all at 3.93 Å", "energy_meV_per_magnetic_atom": -3.7}, {"order": "spins opposed in 1/3 of the Co–Co pairs at 2.93 Å and none at 3.93 Å", "energy_meV_per_magnetic_atom": -1.9}, {"order": "parallel spins", "energy_meV_per_magnetic_atom": 0}]}, "ground_state": {"method": "r²SCAN", "program": "dft", "energy_above_hull_meV_per_atom": 106}, "notes_on_the_results": {"notes": ["By their coarse meshes of k-points, the list's energies can be several meV off.", "Another structure of this formula, one from Alexandria in space group Cmcm, lies 31 meV per atom below the crystal.", "Spins are opposed in all of the Co–Co pairs at 2.94 Å and in all at 3.90 Å.", "This is the lowest state found from nine collinear starts. The list's distances and energies, per Co, are from rougher runs with fewer k-points, on the structure relaxed from parallel spins. With the two compared states relaxed and with the full k-points, this state lies 20 meV per Co below parallel spins. The list leaves out further states, from +6.6 up."]}}